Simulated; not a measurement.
{"formula": "CaHfSb2", "space_group": "R-3m", "property": "electric field gradients and quadrupole couplings", "method": {"name": "r²SCAN+rVV10", "program": "dft", "known_error": "In our tests on 74 crystals, 83 quadrupole couplings of various elements lay typically 10% from the measured ones, and within 25% four times in five, though small ones can be far off."}, "notes": ["The gradients are for atoms at rest. Vzz is the tensor's principal value of largest size. A coupling is the size of eQVzz/h, for the isotope's tabulated quadrupole moment Q (Stone, IAEA, INDC(NDS)-0833, 2021).", "Spin–orbit coupling is left out, which can move the gradients at and beside Hf and Sb. In our tests it moved some heavy elements' by next to nothing, and Bi's in Bi₂Se₃ by over half."], "caution": "Some of these results are doubtful; see the notes after them.", "structure": {"cell": {"a": 4.191, "c": 21.771}, "sites": [["Ca", "3a", 0, 0, 0], ["Hf", "3b", 0, 0, 0.5], ["Sb", "6c", 0, 0, 0.2418]], "relaxed_in": "r²SCAN+rVV10", "starting_structure": "a calculated one from the Alexandria database"}, "values": {"sites": {"Ca": {"Vzz_1e21_V_per_m2": 0.24, "asymmetry": 0.0, "isotope": "43Ca", "quadrupole_coupling_size_MHz": 0.233, "highest_NQR_line_MHz": 0.05}, "Hf": {"Vzz_1e21_V_per_m2": -6.37, "asymmetry": 0.0, "isotope": "177Hf", "quadrupole_coupling_size_MHz": 519, "highest_NQR_line_MHz": 111}, "Sb": {"Vzz_1e21_V_per_m2": -3.09, "asymmetry": 0.0, "Vzz_axis": "along c", "isotope": "121Sb", "quadrupole_coupling_size_MHz": 40.5, "highest_NQR_line_MHz": 12.2}}}, "ground_state": {"method": "r²SCAN+rVV10", "program": "dft", "energy_above_hull_meV_per_atom": 0, "magnetic_order": "none"}, "notes_on_the_results": {"notes": ["By Löwdin's projections, Sb's p orbital along the axis of Vzz holds 1.35 electrons, and the two across it 1.31 each on average. These counts move charge from anions to cations, so they compare only between sites with like neighbours, and to about 0.03 electron. In our tests an imbalance of under 0.2 electron followed the gradient poorly.", "At Ca and Hf, a coarser mesh of k-points may change the gradient by up to a quarter, or by 0.04 × 10²¹ V/m² where it is small."]}, "run_times": {"this_property": ["r²SCAN+rVV10 single point with electric field gradients, 2 runs (4 atoms): 13 s (4,000 k-points) and 22 s (10,584 k-points) on 16 vCPUs (AMD EPYC).", "r²SCAN+rVV10 single point (4 atoms, 2,048 k-points): 34 s on 4 vCPUs (AMD EPYC).", "Together these used 12 vCPU-minutes."]}}